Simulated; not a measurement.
{"formula": "AgCuSnTe3", "space_group": "P2_1/m", "property": "phonon spectrum", "method": {"name": "harmonic phonons by finite displacements in r²SCAN+rVV10", "program": "Our DFT code for the forces and phonopy 4.13 for the interpolation, with our own scripts for the force constants and sums", "known_error": "In our tests of r²SCAN, 11 of 136 crystals with a measured structure had an imaginary mode, and in 7 crystals whose lowest mode was at 20i to 73i cm⁻¹, VASP's lay within 9 cm⁻¹ of it."}, "notes": ["The force constants are from frozen waves at 8 distinct wavevectors, on a superlattice that is at least 8 Å across. The softest waves were calculated again with more k-points.", "The electrons are smeared by 0.15 eV, which weakens any anomaly that comes from the Fermi surface.", "The zone's boundary is listed only where a wave doubles the cell.", "In a metal an imaginary mode can depend on the functional: in our test on a compound without moments, one of about 70i cm⁻¹ in r²SCAN was a real 75 in PBEsol.", "The k-points can move a metal's low modes far: in our tests a denser mesh raised one by half in one metal, and made a large imaginary one real in another.", "The dispersion's lines are in the reciprocal axes of the conventional cell, and run from Γ up to the wave that doubles the primitive cell. A point with * is interpolated, which is least sure for the lowest branches, and can make a real mode imaginary. On a superlattice under 10 Å across, a low mode with * can be off by half or more, as one was in our test of HfVGe. A mode with * that lies below the lowest calculated one may be the interpolation's own error.", "A negative frequency is an imaginary one.", "Wavevectors q are in the reciprocal axes of the conventional cell.", "The values leave out spin–orbit coupling."], "caution": "Some of these results are doubtful; see the notes after them.", "structure": {"cell": {"a": 8.3, "b": 4.295, "c": 8.791, "beta": 85.86}, "sites": [["Ag", "2e", 0.1413, 0.25, 0.3345], ["Cu", "2e", 0.5786, 0.25, 0.9912], ["Sn", "2e", 0.6427, 0.25, 0.3208], ["Te", "2e", 0.0969, 0.25, 0.6611], ["Te", "2e", 0.2484, 0.25, 1.0138], ["Te", "2e", 0.6167, 0.25, 0.6632]], "relaxed_in": "r²SCAN+rVV10", "starting_structure": "a calculated one from the Alexandria database"}, "values": {"has_imaginary_modes": true, "most_imaginary_frequency_cm-1": -12, "most_imaginary_at": "Γ", "highest_frequency_cm-1": 224, "optical_frequencies_at_gamma_cm-1": [-12, 35, 36, 39, 40, 42, 56, 72, 72, 74, 84, 87, 88, 90, 93, 97, 97, 97, 98, 103, 106, 111, 115, 120, 120, 123, 124, 129, 131, 156, 163, 168, 223], "frequencies_at_zone_boundary_cm-1": {"q = (0, 0, 1/2)": [-5, 18, 25, 27, 33, 39, 42, 53, 54, 57, 71, 73, 73, 80, 85, 88, 90, 91, 97, 98, 98, 102, 106, 109, 110, 114, 117, 117, 122, 125, 128, 135, 156, 162, 169, 224], "q = (1/2, 0, 0)": [-2, 17, 24, 29, 32, 45, 45, 47, 64, 64, 64, 67, 69, 73, 74, 76, 78, 79, 85, 85, 95, 98, 102, 108, 115, 121, 121, 122, 125, 127, 128, 130, 156, 163, 168, 223], "q = (1/2, 0, 1/2)": [21, 23, 24, 29, 47, 48, 53, 54, 60, 62, 64, 66, 71, 73, 76, 76, 80, 81, 86, 87, 90, 100, 102, 113, 114, 116, 121, 122, 127, 127, 130, 132, 156, 162, 169, 224], "q = (0, 1/2, 0)": [23, 23, 44, 44, 46, 46, 56, 56, 69, 69, 72, 72, 85, 85, 87, 87, 90, 90, 91, 91, 102, 102, 110, 110, 114, 114, 118, 118, 124, 124, 130, 130, 150, 150, 209, 209], "q = (1/2, 1/2, 0)": [25, 25, 47, 47, 56, 56, 62, 62, 68, 68, 71, 71, 79, 79, 85, 85, 86, 86, 91, 91, 103, 103, 111, 111, 115, 115, 118, 118, 126, 126, 129, 129, 150, 150, 209, 209], "q = (0, 1/2, 1/2)": [35, 35, 44, 44, 48, 48, 58, 58, 71, 71, 74, 74, 79, 79, 84, 84, 89, 89, 90, 90, 105, 105, 110, 110, 110, 110, 117, 117, 125, 125, 131, 131, 150, 150, 208, 208], "q = (1/2, 1/2, 1/2)": [43, 43, 44, 44, 59, 59, 65, 65, 70, 70, 75, 75, 77, 77, 79, 79, 84, 84, 86, 86, 104, 104, 112, 112, 113, 113, 117, 117, 127, 127, 129, 129, 150, 150, 208, 208]}, "dispersion_cm-1": {"(ζ, 0, 0)": {"ζ = 0": [-12, 0, 0, 0, 35, 36, 39, 40, 42, 56, 72, 72, 74, 84, 87, 88, 90, 93, 97, 97, 97, 97, 103, 105, 111, 115, 120, 120, 123, 124, 129, 131, 156, 163, 168, 223], "ζ = 1/4*": [-9, 10, 17, 28, 34, 42, 43, 45, 48, 54, 69, 71, 74, 75, 77, 83, 85, 87, 89, 91, 96, 100, 102, 112, 115, 117, 118, 121, 123, 125, 129, 131, 156, 163, 168, 223], "ζ = 1/2": [-2, 17, 24, 29, 32, 45, 45, 47, 64, 64, 64, 67, 69, 73, 74, 76, 78, 79, 85, 85, 95, 98, 102, 108, 115, 121, 121, 122, 125, 127, 128, 130, 156, 163, 168, 223]}, "(0, ζ, 0)": {"ζ = 0": [-12, 0, 0, 0, 35, 36, 39, 40, 42, 56, 72, 72, 74, 84, 87, 88, 90, 93, 97, 97, 97, 97, 103, 105, 111, 115, 120, 120, 123, 124, 129, 131, 156, 163, 168, 223], "ζ = 1/6*": [-16, 20, 26, 38, 42, 45, 50, 54, 56, 58, 70, 74, 79, 79, 83, 85, 85, 88, 91, 96, 98, 103, 104, 110, 113, 117, 119, 119, 123, 125, 125, 128, 145, 160, 182, 222], "ζ = 1/4*": [-14, 31, 35, 36, 48, 55, 58, 63, 63, 67, 68, 70, 75, 75, 79, 83, 87, 91, 91, 95, 98, 104, 105, 113, 115, 115, 118, 121, 122, 124, 125, 128, 140, 158, 191, 220], "ζ = 1/2": [23, 23, 44, 44, 46, 46, 56, 56, 69, 69, 72, 72, 85, 85, 87, 87, 90, 90, 91, 91, 102, 102, 110, 110, 114, 114, 118, 118, 124, 124, 130, 130, 150, 150, 209, 209]}, "(0, 0, ζ)": {"ζ = 0": [-12, 0, 0, 0, 35, 36, 39, 40, 42, 56, 72, 72, 74, 84, 87, 88, 90, 93, 97, 97, 97, 97, 103, 105, 111, 115, 120, 120, 123, 124, 129, 131, 156, 163, 168, 223], "ζ = 1/4*": [-11, 11, 17, 27, 32, 34, 40, 41, 52, 56, 72, 74, 77, 80, 86, 88, 90, 92, 97, 98, 98, 98, 105, 106, 111, 114, 118, 120, 122, 127, 128, 132, 156, 163, 169, 223], "ζ = 1/2": [-5, 18, 25, 27, 33, 39, 42, 53, 54, 57, 71, 73, 73, 80, 85, 88, 90, 91, 97, 98, 98, 102, 106, 109, 110, 114, 117, 117, 122, 125, 128, 135, 156, 162, 169, 224]}}, "density_of_states": {"bin_width_cm-1": 20, "percent_of_modes": [2, 7, 13, 17, 18, 19, 12, 4, 2, 1, 2, 1], "percent_imaginary": 0.6}, "mean_frequency_cm-1": null, "zero_point_energy_meV_per_atom": null, "vibrational_entropy_J_per_K_mol_atoms": null, "isochoric_heat_capacity_J_per_K_mol_atoms": null}, "ground_state": {"method": "r²SCAN+rVV10", "program": "our DFT code", "energy_above_hull_meV_per_atom": 84, "magnetic_order": "none"}, "notes_on_the_results": {"notes": ["There are imaginary modes at 3 of the 8 wavevectors that were calculated. The lowest calculated mode is 12i cm⁻¹ at Γ. It has 64% of its kinetic energy on Te, 15% on Sn and 13% on Cu. Te moves furthest. So the crystal, as calculated, would probably distort at 0 K, unless zero-point motion prevents it. Heat can make such a structure stable, which harmonic phonons can't show.", "The sums over the modes don't count as values, since they need every mode to be real. With every imaginary mode, which is 0.6% of all, taken as a real one of the same size, the sums over the zone give a mean frequency of 94 cm⁻¹, a zero-point energy of 17.4 meV per atom, and at 298 K an entropy of 48.0 and a heat capacity of 24.4 J/(K·mol of atoms)."]}, "run_times": {"this_property": ["Our DFT code, r²SCAN+rVV10 single point, 146 runs: from 21 s (12 atoms, 192 k-points) to 6.4 min (24 atoms, 240 k-points) on 16 vCPUs, summing to 4.5 h.", "phonopy, phonon spectrum and thermal properties from given force constants (12 atoms): 2 s on 4 vCPUs (AMD EPYC).", "phonopy, phonon density of states from given force constants (12 atoms): 2 s on 4 vCPUs (AMD EPYC).", "phonopy, phonon dispersion from given force constants (12 atoms): 2 s on 4 vCPUs (AMD EPYC).", "Together these used 71 vCPU-hours."]}}